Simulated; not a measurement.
{"title": "Selective deposition: binding and first reactions of Mo(cht)(CO)₃ [tricarbonyl(cycloheptatriene)molybdenum] on amorphous SiO₂ with 4.1 OH per nm²", "notation": "A star marks what is bound to the surface. ·H marks a molecule or ligand that has taken up a hydrogen. cht is cycloheptatriene and CO is carbonyl.", "series": [{"series": "Selective deposition: Mo(cht)(CO)₃ [tricarbonyl(cycloheptatriene)molybdenum] on each surface", "what_changes": "the surface"}, {"series": "Selective deposition: each precursor on amorphous SiO₂ with 4.1 OH per nm²", "what_changes": "the precursor"}], "method": {"slab": "The slab was cut from a glass that the learned potential PET-MAD-S 1.6 quenched from the melt, and that r²SCAN+rVV10 relaxed to zero stress. Its lower part is held, and the cut bonds there are capped with H or OH. That potential chose which silanols to condense, and annealed the top, and r²SCAN+rVV10 then chose among several forms. For this record DFT relaxed all but the 34 held atoms of the slab's 101 (Si₂₉H₁₂O₆₀), in a periodic cell of 12.05 by 12.04 Å at 91° (1.45 nm²) that is 32.5 Å high.", "dft": "Plane-wave PAW DFT, with a cutoff of 540 eV (around which the plane waves fade out), the Γ point alone, Gaussian smearing of 0.01 eV and a dipole correction. Each gas is one molecule in a box, at the same cutoff. Structures were converged on r²SCAN+rVV10's own forces, to 0.03 eV/Å unless a doubt says otherwise, by our optimiser, in which a learned potential only chooses the next point. Each energy is then a single point with a search for lower electronic states, magnetic ones included. The values in HSE06-D3(BJ), optB88-vdW, rev-vdW-DF2 and ωB97M-V are such single points on r²SCAN+rVV10's structures, and not those methods' own minima or saddles.", "search_for_poses": "Poses of the whole molecule were proposed by the learned potential PET-MAD-S 1.6.0 and another learned potential, from 240 starts and by brief heating. DFT relaxed 6 of the lowest. The bound state is the lowest that stayed whole, of those and of the reactions' own starts, and a lower one may exist.", "search_for_reactions": "The sorts of reaction were chosen by rule, from the molecule's groups and the face's sites. Each was searched with the potential PET-MAD (PET-MAD-S 1.6, learned from r²SCAN without spin), with D3(BJ) added, from many docked starts at a few sites of each kind and from the lowest poses, by climbing from half-made bonds and by driving them. A second search with a learned potential proposed further paths. DFT followed the likeliest paths of the likeliest sorts, going by their tops and by how firmly their products are held. A product is its own path's, and a lower one may lie at another site. A saddle has a negative curvature in DFT, and was followed down on both sides. No barrier was searched for between the gas, the bound state and a path's own start. A lower path, or another reaction altogether, may exist.", "warnings": "The optimiser's points go through the program's interface for dynamics, which can warn of a trajectory's energy whenever the search jumps to an unrelated structure. A real change of electronic state at a given structure shows against its single point, and is then listed as a doubt.", "states": "All of these are r²SCAN+rVV10's, unless a key names another method. An atom's number is its place in the cell, and a bonded neighbour is any atom within about 1.3 times the sum of the covalent radii, which at a saddle can be a mere contact. Energies count from the surface before the step, with any arriving gas far away. An imaginary wavenumber is from DFT's curvature along a direction that the optimiser's model gave, so its size is a lower limit. A slab's gap and edges are those of the whole thin slab at its k-points, surface states and underside included, so they aren't the material's own. Where a molecule has no bound empty level, its LUMO is a state of its box. The dipole is the whole cell's, and is positive where its positive end is on top. Lists of vibrations hold the other atoms still, and so can give a smaller imaginary one. Positions are those of the molecule and the atoms that hold it, with the vacuum along +z."}, "known_errors": ["This method's transition states missed our check against measurements: r²SCAN+rVV10 put 18 of 19, mostly of small molecules on silicon and metals, lower against the gas than experiments do, and was off by 0.38 eV on average (76% of their mean size, or 3.7 decades in a rate at 250 °C), and rev-vdW-DF2 by 0.30 eV (59%). A second check judged r²SCAN+rVV10's mean errors by pass marks that we fixed beforehand. Its measurements are mostly of small molecules, and its desorptions mostly of weakly bound ones, near 200 K. The 55 free-energy barriers to desorption from metals were 22% off, mostly too high, which passes, but is no better than guessing one value for all (rev-vdW-DF2 was 30% off, mostly too low, and misses). Without Au and Ag r²SCAN+rVV10's error is 32%, which would miss. The 31 on bare oxides and graphite were 18% off, which passes (rev-vdW-DF2 was 29% off, and misses). The 20 prefactors of desorption were 1.5 decades off, mostly too high, which only just passes, but is no better than guessing one value for all. The 16 free-energy barriers to a first reaction on metals were 26% off, mostly too low, which misses (rev-vdW-DF2 was 26% off, mostly too low, and misses). The 14 free-energy barriers to a layer's decomposition on metals were 51% off, mostly too high, which misses, and is no better than guessing one value for all (rev-vdW-DF2 was 50% off, and misses). The worst was four times too high, in a perfect layer that left its fragments no free site, and 3 more layers gave no value. The 10 chances that a precursor reacts at a collision were 4.2 decades off, too high in 8, which misses, and is no better than guessing one value for all (rev-vdW-DF2 was 4.0 decades off, too high in 8, and misses). About half of those references are our estimates from the dose that saturates a face, whereas the calculation is for its best site. The 12 chances that H₂ or CH₄ reacts at a collision with a metal were 1.6 decades off, too high in 12, which passes (rev-vdW-DF2 was 1.0 decades off, too high in 10, and passes). The 43 full layers' densities were 27% off, which misses. On metals the outcome was right for 42 of 43 molecules that react on heating, and 18 of 27 that leave whole, which misses. Another 5 of its slowest cases hadn't ended. No rate was checked for a precursor of Mo, Ru or Hf, on a native oxide, or for any precursor on a layer.", "In r²SCAN+rVV10, 39 bound states moved by 0.02 eV on average (1% of the binding), and by 0.2 eV at most. The tops of 34 fastest reactions moved by 0.11 eV (11% of the barrier): four were lower by 0.1 to 0.5 eV, and three were higher, the worst by 0.8 and 1.2 eV. Once a slower reaction's top fell by 0.5 eV, which made it the fastest. Both searches share their potentials and their rules for sites, so they can miss the same path.", "Outside the rates, energies are electronic ones, extrapolated to no smearing, with no zero-point, thermal or entropy terms and no spin–orbit coupling. They hold for this slab and coverage, and the slab's size wasn't varied for this case.", "The face is one ideal slab, without steps, defects or impurities other than any that its description names, and it carries one such molecule in each cell.", "These are calculated steps on ideal slabs, and no forecast of whether or where a film grows, even where the methods agree. A rule that we built on such steps called 22 of 50 published cases of selective deposition rightly (44%), where always saying “no selectivity” gets 25.", "The SiO₂ slab isn't in its lowest form. The values here count from the slab as it was prepared, unless they say otherwise."], "doubts": ["This is one patch of 1.5 nm² of one glass, whose sites differ from each other and from other patches'. It has strained small rings, and hollows about 5 Å deep.", "The loss of its triene wasn't among the sorts that were searched, and might be faster than any that is given."], "binding": {"value": {"quantity": "adsorption energy, which is negative where it binds. With its sign turned it's the barrier to desorption, if none lies in the way of adsorption", "eV": {"r²SCAN+rVV10": -1.15, "HSE06-D3(BJ)": -1.27, "optB88-vdW": -1.39, "rev-vdW-DF2": -1.04, "ωB97M-V": -1.16}, "agreement": "The slab's 5 methods with dispersion agree on the sign, and span 0.35 eV, or 30% of r²SCAN+rVV10's value."}, "relaxed_poses_above_the_lowest_in_r²SCAN+rVV10_eV": "0.00, 0.02, 0.09, 0.21, 0.30, 0.70. These are the relaxations' own energies, before any search for a lower magnetic state.", "held_by": "2 hydrogen bonds between its O and the face's H", "shortest_distances_Å": {"its O to the face's H": 1.8}, "its_most_stretched_bond": "Mo–C, by 3%", "states": {"the surface alone": {"bonded_neighbours_Å": {"H93": "O92 0.96", "H101": "O100 0.96"}, "bader_charges_e": {"H93": 0.61, "H101": 0.62}, "gap_eV": {"r²SCAN+rVV10": 6.22, "HSE06-D3(BJ)": 7.34}, "band_edges_from_the_vacuum_eV": {"r²SCAN+rVV10": {"highest_filled": -8.15, "lowest_empty": -1.93}, "HSE06-D3(BJ)": {"highest_filled": -9.09, "lowest_empty": -1.75}}, "dipole_e_Å": -0.49}, "the free molecule": {"bonded_neighbours_Å": {"Mo102": "9 C at 1.97 to 2.45", "O119": "C118 1.15"}, "bader_charges_e": {"Mo102": 1.34, "O119": -1.2}, "homo_lumo_gap_eV": {"r²SCAN+rVV10": 2.43, "HSE06-D3(BJ)": 3.2}}, "the bound molecule": {"bonded_neighbours_Å": {"H93": "O92 0.97", "H101": "O100 0.97", "Mo102": "9 C at 1.91 to 2.53", "O119": "C118 1.18"}, "bader_charges_e": {"H93": 0.64, "H101": 0.65, "Mo102": 1.37, "O119": -1.27, "sum over the atoms from the gas": 0.03}, "gap_eV": {"r²SCAN+rVV10": 2.68, "HSE06-D3(BJ)": 3.43}, "dipole_e_Å": -0.01}}, "vibrations": {"method": "r²SCAN+rVV10, harmonic, with imaginary wavenumbers written as negative", "moving_atoms": "C10H10MoO3", "zero_point_energy_less_the_reactants_eV": 0.06, "wavenumbers_per_cm": [3626, 3462, 3182, 3177, 3172, 3159, 3150, 3146, 3130, 2989, 2045, 1998, 1805, 1572, 1546, 1489, 1470, 1463, 1425, 1380, 1340, 1254, 1251, 1229, 1199, 1092, 1017, 1005, 987, 963, 962, 948, 932, 899, 892, 878, 851, 806, 793, 705, 655, 618, 611, 608, 567, 528, 511, 506, 482, 460, 448, 437, 433, 429, 419, 379, 297, 248, 231, 167, 163, 118, 110, 98, 87, 78, 59, 48, 43, 38, 30, 20]}, "positions_Å": "O92 11.31 0.83 15.76; H93 11.89 1.60 15.77; O100 11.07 5.33 15.83; H101 11.65 4.56 15.67; Mo102 15.49 4.26 16.66; C103 16.91 6.74 17.64; C104 15.53 6.69 17.02; C105 14.44 6.11 17.64; C106 14.48 5.06 18.62; C107 15.58 4.27 19.00; C108 16.94 4.36 18.53; C109 17.48 5.35 17.76; H110 17.57 7.33 17.01; H111 16.87 7.22 18.62; H112 15.34 7.36 16.19; H113 13.45 6.38 17.28; H114 13.52 4.75 19.01; H115 15.36 3.44 19.65; H116 17.55 3.47 18.70; H117 18.47 5.19 17.35; C118 13.86 3.69 15.84; O119 12.86 3.25 15.39; C120 15.83 2.31 16.57; O121 15.89 1.16 16.55; C122 16.32 4.61 14.87; O123 16.81 4.87 13.87"}, "reactions": [{"sort": "addition of the face's O–H to its cht ligand and its Mo", "equation": "O–H* + Mo(cht)(CO)₃ → O–Mo(CO)₃(cht·H)*", "reacting_bonds": {"where_the_path's_search_began": "at an OH bonded to one Si, with that group's own hydrogen", "bonds_to_form": ["H99–C104", "Mo102–O98"], "bonds_to_break": ["O98–H99"], "bonds_free_to_break_or_stay": ["Mo102–C104"]}, "outcome": "One saddle was found on the path. Another proposed path has a saddle 0.14 eV lower in r²SCAN+rVV10, but was passed over, as its product was poorer or its other stages higher or not found.", "values": [{"quantity": "barrier, from the bound molecule to the highest saddle", "eV": {"r²SCAN+rVV10": 1.2, "HSE06-D3(BJ)": 1.25, "optB88-vdW": 1.13, "rev-vdW-DF2": 1.09, "ωB97M-V": 1.19}, "agreement": "The slab's 5 methods with dispersion span 0.16 eV, or 13% of r²SCAN+rVV10's value."}, {"quantity": "energy of the highest saddle, from the reactants apart", "eV": {"r²SCAN+rVV10": 0.05, "HSE06-D3(BJ)": -0.03, "optB88-vdW": -0.26, "rev-vdW-DF2": 0.05, "ωB97M-V": 0.03}, "agreement": "The slab's 5 methods with dispersion disagree on the sign, and span 0.31 eV, about a value near zero."}, {"quantity": "reaction energy with all the products on the surface, from the reactants apart", "eV": {"r²SCAN+rVV10": -1.12, "HSE06-D3(BJ)": -1.15, "optB88-vdW": -1.33, "rev-vdW-DF2": -1.01, "ωB97M-V": -1.28}, "agreement": "The slab's 5 methods with dispersion agree on the sign, and span 0.32 eV, or 29% of r²SCAN+rVV10's value."}], "states": [{"state": "the path's start", "is": "a minimum", "energy_eV": -0.85, "lengths_Å": {"H99–C104": 2.82, "Mo102–O98": 3.74, "O98–H99": 0.98, "Mo102–C104": 2.52}, "bonded_neighbours_Å": {"O98": "H99 0.98, Si74 1.62", "H99": "O98 0.98", "Mo102": "9 C at 1.96 to 2.52", "C104": "H112 1.08, C105 1.38, C103 1.50, Mo102 2.52"}, "bader_charges_e": {"O98": -1.46, "H99": 0.61, "Mo102": 1.31, "C104": -0.13, "sum over the atoms from the gas": 0.06}, "gap_eV": {"r²SCAN+rVV10": 2.38, "HSE06-D3(BJ)": 3.14}, "dipole_e_Å": -1.08}, {"state": "the saddle", "is": "a saddle", "energy_eV": 0.05, "lengths_Å": {"H99–C104": 1.4, "Mo102–O98": 3.32, "O98–H99": 1.39, "Mo102–C104": 2.42}, "angles_deg": {"O98–H99–C104": 156, "Mo102–C104–H99": 68, "H99–O98–Mo102": 34, "C104–Mo102–O98": 54}, "imaginary_wavenumber_per_cm": 1255, "bonded_neighbours_Å": {"O98": "Si74 1.59", "H99": "C104 1.40", "Mo102": "9 C at 1.97 to 2.46", "C104": "H112 1.09, H99 1.40, C105 1.45, C103 1.52, Mo102 2.42"}, "bader_charges_e": {"O98": -1.49, "H99": 0.34, "Mo102": 1.4, "C104": -0.23, "sum over the atoms from the gas": 0.43}, "gap_eV": {"r²SCAN+rVV10": 2.18, "HSE06-D3(BJ)": 2.98}, "dipole_e_Å": -0.61}, {"state": "the path's end", "is": "a minimum", "energy_eV": -1.12, "lengths_Å": {"H99–C104": 1.09, "Mo102–O98": 2.16, "O98–H99": 2.57, "Mo102–C104": 3.19}, "bonded_neighbours_Å": {"O98": "Si74 1.59, Mo102 2.16", "H99": "C104 1.09", "Mo102": "8 C at 1.97 to 2.53, O98 2.16", "C104": "H99 1.09, H112 1.10, C105 1.49, C103 1.52"}, "bader_charges_e": {"O98": -1.51, "H99": 0.03, "Mo102": 1.57, "C104": 0.07, "sum over the atoms from the gas": 0.75}, "gap_eV": {"r²SCAN+rVV10": 2.83, "HSE06-D3(BJ)": 3.64}, "dipole_e_Å": -0.24}], "vibrations_at_its_top": {"method": "r²SCAN+rVV10, harmonic, with imaginary wavenumbers written as negative", "moving_atoms": "C10H9MoO4", "zero_point_energy_less_the_reactants_eV": -0.11, "wavenumbers_per_cm": [3191, 3168, 3160, 3149, 3134, 3109, 3092, 3039, 2090, 2035, 2002, 1560, 1510, 1488, 1473, 1446, 1415, 1371, 1364, 1330, 1264, 1255, 1222, 1198, 1171, 1093, 1018, 1012, 997, 966, 955, 930, 915, 884, 856, 848, 829, 811, 702, 615, 605, 586, 523, 520, 508, 496, 470, 453, 446, 440, 422, 413, 397, 370, 342, 327, 287, 237, 218, 146, 104, 91, 86, 84, 78, 68, 51, 41, 32, 27, 15, -1225]}, "positions_Å": {"the saddle": "Si74 7.34 1.97 14.87; O98 7.02 3.03 16.00; H99 5.71 3.45 15.77; Mo102 4.14 3.92 17.39; C103 4.56 5.29 14.80; C104 4.59 3.79 15.01; C105 3.36 3.10 15.37; C106 2.23 3.62 16.02; C107 2.13 4.84 16.72; C108 3.06 5.93 16.77; C109 4.26 6.00 16.09; H110 5.54 5.61 14.45; H111 3.84 5.57 14.02; H112 5.08 3.26 14.20; H113 3.32 2.05 15.13; H114 1.40 2.93 16.17; H115 1.24 4.96 17.31; H116 2.87 6.67 17.54; H117 4.95 6.79 16.37; C118 4.48 2.02 17.90; O119 4.65 0.93 18.22; C120 3.43 4.05 19.22; O121 3.03 4.08 20.29; C122 5.88 4.55 18.20; O123 6.84 4.94 18.67", "the path's end": "Si74 7.36 1.93 14.85; O98 7.14 2.95 16.04; H99 5.03 3.22 14.60; Mo102 5.96 2.97 17.86; C103 4.49 4.99 15.68; C104 4.22 3.56 15.24; C105 4.00 2.54 16.31; C106 3.60 2.69 17.63; C107 3.91 3.75 18.53; C108 4.69 4.91 18.24; C109 5.21 5.20 17.00; H110 5.06 5.50 14.90; H111 3.54 5.53 15.77; H112 3.33 3.53 14.60; H113 3.88 1.54 15.92; H114 3.18 1.81 18.10; H115 3.53 3.65 19.54; H116 5.02 5.48 19.10; H117 5.97 5.98 16.97; C118 6.34 1.00 17.90; O119 6.49 -0.14 17.96; C120 5.86 2.55 19.78; O121 5.89 2.27 20.90; C122 7.68 3.74 18.53; O123 8.64 4.22 18.94"}}, {"sort": "loss of its CO to the gas", "equation": "Mo(cht)(CO)₃ → Mo(cht)(CO)₂* + CO", "reacting_bonds": {"where_the_path's_search_began": "at an OH bonded to one Si", "bonds_to_form": ["Mo102–O98"], "bonds_to_break": ["Mo102–C118"]}, "outcome": "One saddle was found on the path.", "values": [{"quantity": "barrier, from the bound molecule to the highest saddle", "eV": {"r²SCAN+rVV10": 1.83, "HSE06-D3(BJ)": 1.84, "optB88-vdW": 1.8, "rev-vdW-DF2": 1.86, "ωB97M-V": 1.51}, "agreement": "The slab's 5 methods with dispersion span 0.35 eV, or 19% of r²SCAN+rVV10's value."}, {"quantity": "energy of the highest saddle, from the reactants apart", "eV": {"r²SCAN+rVV10": 0.68, "HSE06-D3(BJ)": 0.57, "optB88-vdW": 0.41, "rev-vdW-DF2": 0.83, "ωB97M-V": 0.35}, "agreement": "The slab's 5 methods with dispersion agree on the sign, and span 0.48 eV, or 71% of r²SCAN+rVV10's value."}, {"quantity": "reaction energy with all the products on the surface, from the reactants apart", "eV": {"r²SCAN+rVV10": 0.58, "HSE06-D3(BJ)": 0.43, "optB88-vdW": 0.31, "rev-vdW-DF2": 0.72, "ωB97M-V": 0.17}, "agreement": "The slab's 5 methods with dispersion agree on the sign, and span 0.55 eV, or 95% of r²SCAN+rVV10's value."}, {"quantity": "reaction energy with the by-product in the gas, from the reactants apart", "eV": {"r²SCAN+rVV10": 0.73, "HSE06-D3(BJ)": 0.58, "optB88-vdW": 0.49, "rev-vdW-DF2": 0.84, "ωB97M-V": 0.31}, "agreement": "The slab's 5 methods with dispersion agree on the sign, and span 0.53 eV, or 73% of r²SCAN+rVV10's value."}, {"quantity": "desorption energy of the by-product, which includes the surface's relaxation afterwards, with no barrier searched for", "eV": {"r²SCAN+rVV10": 0.14, "HSE06-D3(BJ)": 0.15, "optB88-vdW": 0.18, "rev-vdW-DF2": 0.12, "ωB97M-V": 0.14}, "agreement": "The slab's 5 methods with dispersion agree on the sign, and span 0.06 eV, or 43% of r²SCAN+rVV10's value."}], "states": [{"state": "the saddle", "is": "a saddle", "energy_eV": 0.68, "lengths_Å": {"Mo102–O98": 2.64, "Mo102–C118": 3.02}, "angles_deg": {"C118–Mo102–O98": 65}, "imaginary_wavenumber_per_cm": 69, "bonded_neighbours_Å": {"O98": "H99 0.98, Si74 1.63", "Mo102": "8 C at 1.93 to 2.57", "C118": "O119 1.13"}, "bader_charges_e": {"O98": -1.48, "Mo102": 1.37, "C118": 1.15}, "gap_eV": {"r²SCAN+rVV10": 2.2, "HSE06-D3(BJ)": 3.01}, "dipole_e_Å": -0.2}, {"state": "the path's end", "is": "a minimum", "energy_eV": 0.58, "lengths_Å": {"Mo102–O98": 2.43, "Mo102–C118": 4.03}, "bonded_neighbours_Å": {"O98": "H99 0.99, Si74 1.64, Mo102 2.43", "Mo102": "8 C at 1.93 to 2.52, O98 2.43", "C118": "O119 1.13"}, "bader_charges_e": {"O98": -1.48, "Mo102": 1.35, "C118": 1.2}, "gap_eV": {"r²SCAN+rVV10": 2.26, "HSE06-D3(BJ)": 3.1}, "dipole_e_Å": -0.23}, {"state": "the surface after the step", "is": "a minimum", "lengths_Å": {"Mo102–O98": 2.43}, "bonded_neighbours_Å": {"O98": "H99 0.99, Si74 1.64, Mo102 2.43", "Mo102": "8 C at 1.93 to 2.52, O98 2.43"}, "bader_charges_e": {"O98": -1.48, "Mo102": 1.35}, "gap_eV": {"r²SCAN+rVV10": 2.29, "HSE06-D3(BJ)": 3.13}, "band_edges_from_the_vacuum_eV": {"r²SCAN+rVV10": {"highest_filled": -4.48, "lowest_empty": -2.19}, "HSE06-D3(BJ)": {"highest_filled": -4.95, "lowest_empty": -1.82}}, "dipole_e_Å": -0.21}]}], "rates": {"about": "Rates are by transition-state theory, from each named method's energies on r²SCAN+rVV10's structures, with a value for each temperature. The spread is the range of the methods' logarithms. rev-vdW-DF2 and optB88-vdW are close kin, so their agreement shows little. Gases are ideal, with their translation, rigid rotation, symmetry number and spin. Calculated vibrations are r²SCAN+rVV10's harmonic ones, of the whole molecule and of the surface's light atoms that it engages. A small imaginary one counts as real, and any under 50 cm⁻¹ is raised to that. Every site is taken to cover 0.2 nm², to match the calculated one, to ignore its neighbours and to trap each molecule that strikes it while it's empty. Desorption follows from that by detailed balance. “At once” marks a constant over kT/h, about 10¹³ s⁻¹, where this theory fails and no spread is given. A reaction's rate is how fast an unreacted site is converted for good, if that were its only reaction. A product can fall back until its by-product leaves, or until a further step uses it up, which is assumed to take a second. Only the time that a site spends unreacted is counted, so a rate can exceed that step's. The rate includes the wait for a molecule, so it can't exceed the collisions, and methods that all reach that limit may still differ on the barrier. Tunnelling, other conformers and a weakly bound molecule's free gliding are left out, so the spread isn't the whole error. These are single steps on an ideal face, and not rates of growth.", "celsius": [150, 250, 350, 450], "gas_pressure_Pa": 10, "log10_collisions_with_a_site_per_second": [4.2, 4.1, 4.1, 4.1], "the_whole_molecule": {"vibrations": "calculated", "entropy_of_adsorption_J_per_mol_K_at_250_C_and_1_bar": -215, "desorption": {"log10_prefactor_per_second_at_250_C": 19.2, "arrhenius_activation_energy_eV_at_250_C": {"r²SCAN+rVV10": 1.04, "rev-vdW-DF2": 0.93, "optB88-vdW": 1.28, "HSE06-D3(BJ)": 1.16, "ωB97M-V": 1.04}, "log10_rate_constant_per_second": {"r²SCAN+rVV10": [6.8, 9.2, 10.8, 11.9], "rev-vdW-DF2": [8.1, 10.3, 11.7, 12.7], "optB88-vdW": [4.0, 6.9, 8.8, 10.2], "HSE06-D3(BJ)": [5.3, 8.0, 9.8, 11.1], "ωB97M-V": [6.7, 9.1, 10.7, 11.9], "spread": [4.1, 3.4, 2.9, 2.5]}}, "log10_share_of_sites_taken_if_it_did_not_react": {"r²SCAN+rVV10": [-2.6, -5.0, -6.7, -7.8], "rev-vdW-DF2": [-3.9, -6.1, -7.6, -8.6], "optB88-vdW": [-0.2, -2.7, -4.7, -6.2], "HSE06-D3(BJ)": [-1.2, -3.9, -5.7, -7.0], "ωB97M-V": [-2.5, -5.0, -6.6, -7.8], "spread": [3.7, 3.4, 2.9, 2.4]}}, "reactions": [{"equation": "O–H* + Mo(cht)(CO)₃ → O–Mo(CO)₃(cht·H)*", "note": "By r²SCAN+rVV10 at 150 °C its product mostly falls back, so its rate rests on the assumed further step, and would be higher if that is quicker.", "vibrations": "calculated", "over_its_transition_state_from_the_bound_molecule": {"log10_prefactor_per_second_at_250_C": 13.8, "arrhenius_activation_energy_eV_at_250_C": {"r²SCAN+rVV10": 1.08, "rev-vdW-DF2": 0.97, "optB88-vdW": 1.01, "HSE06-D3(BJ)": 1.13, "ωB97M-V": 1.07}, "log10_rate_constant_per_second": {"r²SCAN+rVV10": [0.9, 3.4, 5.1, 6.3], "rev-vdW-DF2": [2.3, 4.5, 6.0, 7.1], "optB88-vdW": [1.8, 4.1, 5.6, 6.8], "HSE06-D3(BJ)": [0.4, 2.9, 4.7, 6.0], "ωB97M-V": [1.1, 3.5, 5.2, 6.4], "spread": [1.9, 1.6, 1.3, 1.1]}}, "log10_reverse_rate_constant_per_second": {"r²SCAN+rVV10": [0.4, 2.7, 4.3, 5.5], "rev-vdW-DF2": [1.8, 3.8, 5.3, 6.3], "optB88-vdW": [1.5, 3.7, 5.1, 6.2], "HSE06-D3(BJ)": [0.9, 3.2, 4.7, 5.8], "ωB97M-V": [-1.3, 1.3, 3.2, 4.5], "spread": [3.1, 2.5, 2.1, 1.8]}, "log10_rate_of_first_reaching_its_product_per_site_per_second": {"r²SCAN+rVV10": [-1.7, -1.6, -1.6, -1.5], "rev-vdW-DF2": [-1.6, -1.6, -1.6, -1.5], "optB88-vdW": [1.6, 1.3, 0.9, 0.6], "HSE06-D3(BJ)": [-0.8, -0.9, -1.0, -1.0], "ωB97M-V": [-1.4, -1.5, -1.4, -1.4], "spread": [3.3, 2.9, 2.5, 2.1]}, "log10_rate_per_site_per_second_if_it_were_the_only_reaction": {"r²SCAN+rVV10": [-2.2, -4.4, -5.9, -7.0], "rev-vdW-DF2": [-3.4, -5.5, -6.8, -7.8], "optB88-vdW": [0.0, -2.3, -4.2, -5.6], "HSE06-D3(BJ)": [-1.8, -4.1, -5.7, -6.8], "ωB97M-V": [-1.5, -2.8, -4.6, -5.9], "spread": [3.4, 3.2, 2.6, 2.2]}}, {"equation": "Mo(cht)(CO)₃ → Mo(cht)(CO)₂* + CO", "vibrations": "calculated", "over_its_transition_state_from_the_bound_molecule": {"log10_prefactor_per_second_at_250_C": 14.1, "arrhenius_activation_energy_eV_at_250_C": {"r²SCAN+rVV10": 1.8, "rev-vdW-DF2": 1.84, "optB88-vdW": 1.77, "HSE06-D3(BJ)": 1.81, "ωB97M-V": 1.48}, "log10_rate_constant_per_second": {"r²SCAN+rVV10": [-7.4, -3.3, -0.5, 1.5], "rev-vdW-DF2": [-7.8, -3.6, -0.8, 1.3], "optB88-vdW": [-7.1, -3.0, -0.3, 1.7], "HSE06-D3(BJ)": [-7.5, -3.4, -0.6, 1.5], "ωB97M-V": [-3.6, -0.2, 2.1, 3.7], "spread": [4.2, 3.4, 2.9, 2.4]}}, "log10_reverse_rate_constant_per_second": {"r²SCAN+rVV10": [10.0, 10.2, 10.4, 10.5], "rev-vdW-DF2": [9.9, 10.1, 10.3, 10.4], "optB88-vdW": [10.0, 10.2, 10.3, 10.5], "HSE06-D3(BJ)": [9.6, 9.9, 10.1, 10.2], "ωB97M-V": [9.0, 9.4, 9.7, 9.9], "spread": [1.0, 0.8, 0.7, 0.6]}, "desorption_of_its_by_product": {"log10_rate_constant_per_second": {"r²SCAN+rVV10": ["at once", "at once", "at once", "at once"], "rev-vdW-DF2": ["at once", "at once", "at once", "at once"], "optB88-vdW": [12.5, 12.7, 12.8, 12.9], "HSE06-D3(BJ)": [12.8, 13.0, 13.1, 13.1], "ωB97M-V": ["at once", "at once", "at once", "at once"]}}, "log10_chance_that_a_colliding_molecule_reacts_before_it_leaves": {"r²SCAN+rVV10": [-14.2, -12.5, -11.3, -10.4], "rev-vdW-DF2": [-15.9, -13.9, -12.5, -11.4], "optB88-vdW": [-11.0, -9.9, -9.1, -8.5], "HSE06-D3(BJ)": [-12.8, -11.4, -10.4, -9.6], "ωB97M-V": [-10.3, -9.3, -8.6, -8.1], "spread": [5.6, 4.6, 3.9, 3.3]}, "log10_rate_per_site_per_second_if_it_were_the_only_reaction": {"r²SCAN+rVV10": [-10.0, -8.3, -7.2, -6.3], "rev-vdW-DF2": [-11.7, -9.7, -8.4, -7.3], "optB88-vdW": [-7.3, -5.8, -5.0, -4.5], "HSE06-D3(BJ)": [-8.7, -7.2, -6.3, -5.5], "ωB97M-V": [-6.1, -5.2, -4.5, -4.0], "spread": [5.6, 4.5, 3.9, 3.3]}}]}, "run_times": ["placing of the adsorbate's starts, by geometry alone: 4 s on 4 vCPUs (AMD EPYC).", "relaxations with a learned potential, and not DFT, 2 runs (123 atoms): 2 to 54 s each on one shared H100.", "anneals by molecular dynamics, and relaxations with a learned potential, and not DFT, 3 runs (121 to 123 atoms): 13 to 46 s each on one shared H100.", "search for poses with the learned potential PET-MAD-S 1.6.0 and D3 (123 atoms): 2,344 s on 16 vCPUs (AMD EPYC).", "r²SCAN+rVV10 relaxation, with the learned potential PET-MAD choosing the steps, 12 runs (101 to 123 atoms): 36 to 154 s each on 16 vCPUs (AMD EPYC, Intel Xeon).", "r²SCAN+rVV10 single point, with a search for lower electronic states, 13 runs (101 to 123 atoms): 47 to 167 s each on 16 vCPUs (AMD EPYC, Intel Xeon).", "r²SCAN+rVV10 relaxation of a molecule in the DFT code, with the learned potential PET-MAD choosing the steps (22 atoms): 38 s on 16 vCPUs (AMD EPYC).", "r²SCAN+rVV10 single point of a molecule in the DFT code, with a search for lower electronic states (22 atoms): 77 s on 16 vCPUs (AMD EPYC).", "search for the step's paths with the learned potential PET-MAD and D3(BJ), 2 runs (123 atoms): 3,455 to 4,351 s each on 16 vCPUs (Intel Xeon).", "first guesses at the step's saddles with the learned potential PET-MAD and D3(BJ), 2 runs (123 atoms): 461 to 533 s each on 16 vCPUs (AMD EPYC, Intel Xeon).", "searches for saddles and their ends with a learned potential, and not DFT, 6 runs (123 atoms): 39 to 417 s each on one shared H100.", "turning groups about their bonds, with no energies, 2 runs: 3 s each on 4 vCPUs (AMD EPYC, Intel Xeon).", "checks of the proposed structures with the learned potential PET-MAD and D3(BJ), 2 runs (123 atoms): 218 to 316 s each on 8 vCPUs (AMD EPYC, Intel Xeon).", "r²SCAN+rVV10 search for saddles and their ends in the DFT code, with the learned potential PET-MAD choosing the steps, 2 runs (123 atoms): 1,983 to 10,314 s each on 16 vCPUs (AMD EPYC, Intel Xeon).", "rev-vdW-DF2 single point of a molecule in the DFT code, with a search for lower electronic states (22 atoms): 23 s on 16 vCPUs (AMD EPYC).", "optB88-vdW single point of a molecule in the DFT code, with a search for lower electronic states (22 atoms): 21 s on 16 vCPUs (AMD EPYC).", "HSE06-D3(BJ) single point of a molecule in the DFT code, with a search for lower electronic states (22 atoms): 9 s on one H200.", "ωB97M-V single point of a molecule in the DFT code, with a search for lower electronic states (22 atoms): 19 s on one H200.", "rev-vdW-DF2 single point, with a search for lower electronic states, 2 runs (101 to 123 atoms): 30 to 57 s each on 16 vCPUs (AMD EPYC).", "optB88-vdW single point, with a search for lower electronic states, 2 runs (101 to 123 atoms): 29 to 46 s each on 16 vCPUs (AMD EPYC).", "HSE06-D3(BJ) single point, with a search for lower electronic states, 2 runs (101 to 123 atoms): 13 to 17 s each on one H200.", "ωB97M-V single point, with a search for lower electronic states, 2 runs (101 to 123 atoms): 31 to 40 s each on one H200.", "rev-vdW-DF2 single points on 3 structures in the DFT code, with a search for lower electronic states (123 atoms): 147 s on 16 vCPUs (AMD EPYC).", "optB88-vdW single points on 3 structures in the DFT code, with a search for lower electronic states (123 atoms): 248 s on 16 vCPUs (Intel Xeon).", "HSE06-D3(BJ) single points on 3 structures in the DFT code, with a search for lower electronic states (123 atoms): 37 s on one H200.", "ωB97M-V single points on 3 structures in the DFT code, with a search for lower electronic states (123 atoms): 111 s on one H200.", "r²SCAN+rVV10 relaxation of a molecule in the DFT code, with the learned potential PET-MAD choosing the steps (2 atoms): 16 s on 8 vCPUs (AMD EPYC).", "r²SCAN+rVV10 single point of a molecule in the DFT code, with a search for lower electronic states (2 atoms): 28 s on 8 vCPUs (AMD EPYC).", "rev-vdW-DF2 single point of a molecule in the DFT code, with a search for lower electronic states (2 atoms): 28 s on 8 vCPUs (Intel Xeon).", "optB88-vdW single point of a molecule in the DFT code, with a search for lower electronic states (2 atoms): 12 s on 8 vCPUs (AMD EPYC).", "HSE06-D3(BJ) single point of a molecule in the DFT code, with a search for lower electronic states (2 atoms): 28 s on 8 vCPUs (Intel Xeon).", "ωB97M-V single point of a molecule in the DFT code, with a search for lower electronic states (2 atoms): 29 s on 8 vCPUs (AMD EPYC).", "rev-vdW-DF2 single points on 4 structures in the DFT code, with a search for lower electronic states (123 atoms): 255 s on 16 vCPUs (AMD EPYC).", "optB88-vdW single points on 4 structures in the DFT code, with a search for lower electronic states (123 atoms): 270 s on 16 vCPUs (AMD EPYC).", "HSE06-D3(BJ) single points on 4 structures in the DFT code, with a search for lower electronic states (123 atoms): 51 s on one H200.", "ωB97M-V single points on 4 structures in the DFT code, with a search for lower electronic states (123 atoms): 144 s on one H200.", "r²SCAN+rVV10 force constants by finite differences in the DFT code, 16 runs (22 to 123 atoms): 98 to 3,275 s each on 16 vCPUs (AMD EPYC, Intel Xeon).", "r²SCAN+rVV10 force constants by finite differences in the DFT code (2 atoms): 71 s on 8 vCPUs (Intel Xeon)."]}